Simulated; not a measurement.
{"material": "amorphous SiO₂/largely crystalline HfO₂ with an oxide layer of 75% Lu and 25% Ga", "family": "dipole layers between amorphous silica and largely crystalline hafnia", "design": {"dopant": "Ga", "codopant": "Lu", "share": 75}, "added_cations_1e14_per_cm2": {"Ga": 1.81, "Lu": 5.44}, "method": "Learned potentials made this structure. NEP89 quenched the two films, and PET-MAD relaxed them, and then, with every mass set to 25 u, melted the middle of the stack at 5000 K, held it at 3200 K for 4.5 ps, cooled it to 1400 K in 9 ps and then to 100 K, and relaxed it. r²SCAN at 500 eV (PAW, Γ point, dipole correction) then relaxed it for up to 12 steps, towards 0.12 eV/Å. Atoms tagged 0 stayed where the potentials put them, and those tagged 2 moved as one body. The undoped stacks' and crystalline oxides' values were calculated beforehand in the DFT code, with the same PAW files. A threshold shift is the vacuum step of a blank, which is the same stack with a layer of HfO₂, less this stack's.", "check_against_measurements": "This method missed its check: for six elements, differences between mean shifts were 0.32 V off, where 0.25 was allowed and predicting no change gives 0.44. That supports a large change's direction, and not its size. The other quantities are unchecked. No measured shift was compared for Ga. No measured shift was compared for Lu.", "limits": "There is no silicon channel, gate metal or fixed charge, and the layer was put at the interface by hand. The potentials have no explicit long-range electrostatics. PET-MAD's energies favour large dipoles more than r²SCAN's do, so it probably exaggerates differences between layers. The slab's free faces can set its gap. The melt's height is fixed by an assumed volume for each oxide, which the added thickness mostly repeats.", "note": "This is one small glass. Its step scatters from glass to glass by 0.6 to 1.2 V, depending on the layer, so only the mean of many is a prediction. A state's shares are as the DFT code divides it among the atoms, and another division would give other shares.", "zero_of_the_shifts": "The blank only adds HfO₂ to HfO₂, which should shift nothing, yet its vacuum step lies 0.26 ± 0.05 V from that of the stack with no layer, for an unknown cause. So the zero of these shifts is unsure by about that much, and those from the blank were mostly more negative than the measured ones. This layer's mean shift is negative from the blank and positive from the stack with no layer, so the calculation doesn't show which way it moves a threshold.", "threshold_shift_of_all_cells_V": {"mean": -0.138, "standard_error": 0.07, "cells": 128, "mean_from_the_stack_with_no_layer": 0.127}, "r2SCAN": {"vacuum_step_hafnia_less_silica_eV": -0.774, "slab_gap_eV": 3.916, "highest_filled_state_shares": {"O": 0.92, "Si": 0.0, "Hf": 0.05, "Lu": 0.03, "Ga": 0.0}, "lowest_empty_state_shares": {"O": 0.46, "Si": 0.0, "Hf": 0.48, "Lu": 0.0, "Ga": 0.05}, "threshold_shift_V": -1.122, "largest_force_left_eV_per_angstrom": 0.11, "dopants": {"Ga": {"effective_coordination_number": 3.97, "oxygen_bond_angstrom": 1.855, "share_of_its_oxygens_on_Si": 0.38, "share_of_its_oxygens_on_Hf": 0.62}, "Lu": {"effective_coordination_number": 4.99, "oxygen_bond_angstrom": 2.181, "share_of_its_oxygens_on_Si": 0.58, "share_of_its_oxygens_on_Hf": 0.54}}, "Si_O_Si_bridges": 41, "oxygens_on_one_Si": 16, "O_O_bonds": 0}, "structure_from_the_learned_potentials": {"cell_angstrom": [10.5, 10.5, 29.0], "elements": "O O O O Si Si O Si Si Si Si O O Si O O O O Si O O O Si O O O Si Si O Si Si Si Si O O O O Si O O O Si O Si O O O O Si O O O O O O Si Si O Si O O O O O Si O O O O Si O O Hf O O O O O O O O O O O O O O Hf O Hf O Hf O O Hf O O O O O Hf Hf O Hf O O O O O Hf O Hf Hf Hf O Hf O Hf O Hf O O O O O O Hf Hf Hf O Hf O O O Hf Hf Hf O O O O Hf Hf O Lu O O Ga O O O Lu O O O Lu Lu Lu O O O Ga Lu O", "tags": "11100110101111110100100100100100010101110111101110000011010011101010010111211112112221122211221212112121222222211222121212121112221211212112111211111111111111111111", "positions_angstrom": [[1.497, 3.921, 11.18], [10.114, 3.923, 16.732], [4.88, 9.242, 16.477], [1.158, 9.436, 7.301], [10.282, 9.322, 8.107], [6.748, 5.954, 12.469], [2.778, 8.167, 12.336], [3.871, 9.848, 6.615], [1.558, 0.666, 16.666], [7.702, 5.45, 6.567], [3.41, 0.423, 9.364], [3.967, 6.77, 10.653], [1.341, 6.456, 10.661], [9.918, 10.033, 14.779], [8.659, 6.157, 15.667], [8.794, 2.909, 12.627], [6.388, 6.367, 6.367], [0.845, 2.367, 12.999], [8.786, 3.986, 8.96], [4.925, 8.612, 6.445], [10.226, 4.596, 9.384], [4.45, 1.598, 8.937], [5.206, 7.167, 7.128], [5.53, 3.575, 14.97], [5.641, 7.363, 8.693], [8.546, 9.056, 5.527], [2.661, 6.717, 11.595], [4.771, 2.083, 7.423], [7.656, 3.997, 5.832], [1.191, 4.965, 9.969], [1.164, 9.407, 5.689], [3.706, 4.853, 8.023], [9.131, 0.048, 5.93], [4.899, 4.906, 9.168], [3.899, 6.18, 7.088], [7.932, 3.506, 10.242], [9.299, 10.493, 7.56], [7.39, 3.087, 11.702], [3.889, 10.285, 13.324], [5.566, 6.531, 13.416], [9.624, 7.906, 7.647], [9.957, 1.716, 12.578], [1.468, 10.282, 11.86], [6.621, 2.57, 15.577], [3.833, 10.217, 10.763], [0.422, 7.996, 5.281], [1.873, 0.961, 9.573], [6.54, 6.374, 10.915], [5.301, 6.33, 9.88], [3.931, 3.467, 7.192], [6.352, 2.299, 7.291], [4.395, 0.877, 6.38], [0.125, 0.099, 5.224], [2.744, 9.601, 5.43], [6.931, 8.6, 14.593], [0.715, 0.264, 10.496], [9.46, 7.758, 6.011], [9.454, 0.52, 13.566], [7.792, 2.586, 6.638], [8.871, 6.288, 5.791], [6.646, 4.33, 12.463], [6.335, 1.912, 11.816], [8.238, 6.249, 13.078], [8.246, 1.367, 5.648], [2.983, 9.755, 12.08], [8.867, 2.793, 7.849], [1.967, 2.129, 16.063], [2.251, 5.004, 8.722], [7.91, 5.144, 8.172], [1.785, 3.796, 12.827], [3.472, 9.816, 8.203], [0.06, 9.52, 9.684], [1.602, 4.096, 16.235], [2.065, 4.151, 18.27], [1.466, 9.488, 23.774], [8.919, 10.068, 16.078], [3.463, 4.965, 16.375], [2.442, 9.781, 16.832], [7.102, 9.75, 18.026], [6.708, 5.99, 23.776], [5.367, 9.134, 19.658], [8.639, 0.969, 18.866], [1.78, 7.738, 21.957], [9.524, 9.493, 23.724], [9.52, 5.997, 23.731], [10.003, 8.438, 14.392], [2.331, 2.53, 20.249], [5.561, 0.74, 23.345], [4.311, 4.247, 21.764], [8.153, 5.993, 22.254], [6.816, 1.993, 17.108], [6.819, 7.756, 19.534], [4.31, 0.74, 21.759], [7.036, 4.242, 21.961], [9.584, 6.107, 17.516], [7.035, 0.741, 21.96], [2.533, 5.956, 20.104], [4.266, 6.0, 23.722], [8.267, 7.565, 18.117], [0.826, 6.041, 16.43], [5.564, 4.242, 23.348], [6.712, 0.522, 19.61], [7.034, 7.742, 21.963], [6.561, 4.409, 19.646], [1.784, 0.74, 21.957], [9.563, 0.741, 21.77], [9.522, 2.491, 23.725], [6.709, 9.492, 23.776], [1.781, 4.244, 21.951], [2.898, 9.489, 22.24], [4.267, 9.492, 23.714], [3.896, 9.677, 18.333], [9.179, 9.546, 18.21], [0.318, 0.74, 23.351], [9.562, 4.244, 21.771], [5.56, 7.741, 23.349], [2.824, 7.55, 18.059], [0.319, 4.24, 23.352], [0.902, 10.406, 15.241], [0.316, 7.738, 23.355], [2.648, 9.36, 20.006], [1.465, 5.986, 23.775], [0.136, 9.594, 19.727], [1.465, 2.493, 23.768], [7.083, 2.528, 20.116], [4.698, 3.851, 18.856], [8.781, 2.656, 17.682], [2.901, 5.991, 22.243], [8.151, 9.492, 22.253], [4.268, 2.492, 23.713], [0.985, 4.337, 19.959], [6.709, 2.491, 23.772], [10.317, 2.808, 19.356], [7.629, 6.001, 20.261], [8.153, 2.491, 22.251], [1.344, 7.844, 19.511], [2.9, 2.493, 22.238], [7.988, 9.39, 20.202], [0.159, 0.735, 17.597], [9.563, 7.738, 21.77], [0.174, 8.087, 17.727], [3.654, 5.642, 18.306], [0.781, 1.013, 19.652], [4.31, 7.74, 21.761], [4.757, 8.48, 14.438], [10.02, 1.217, 11.022], [5.502, 6.25, 18.846], [8.375, 7.533, 14.468], [3.295, 7.178, 14.957], [0.05, 5.991, 19.361], [8.183, 3.017, 15.429], [4.131, 5.194, 14.342], [3.268, 3.27, 13.317], [4.868, 0.965, 18.776], [6.232, 1.212, 14.725], [4.84, 1.83, 13.271], [6.747, 10.146, 16.063], [1.62, 7.966, 15.976], [8.014, 4.418, 18.215], [2.402, 1.062, 18.31], [0.973, 4.471, 14.172], [3.642, 2.363, 18.903], [9.283, 4.522, 14.47], [2.697, 5.541, 12.688]]}, "structure_after_r2SCAN": {"cell_angstrom": [10.5, 10.5, 29.0], "elements": "O O O O Si Si O Si Si Si Si O O Si O O O O Si O O O Si O O O Si Si O Si Si Si Si O O O O Si O O O Si O Si O O O O Si O O O O O O Si Si O Si O O O O O Si O O O O Si O O Hf O O O O O O O O O O O O O O Hf O Hf O Hf O O Hf O O O O O Hf Hf O Hf O O O O O Hf O Hf Hf Hf O Hf O Hf O Hf O O O O O O Hf Hf Hf O Hf O O O Hf Hf Hf O O O O Hf Hf O Lu O O Ga O O O Lu O O O Lu Lu Lu O O O Ga Lu O", "tags": "11100110101111110100100100100100010101110111101110000011010011101010010111211112112221122211221212112121222222211222121212121112221211212112111211111111111111111111", "positions_angstrom": [[1.497, 3.916, 11.154], [10.156, 3.922, 16.662], [4.948, 9.247, 16.408], [1.158, 9.436, 7.301], [10.282, 9.322, 8.107], [6.802, 5.927, 12.436], [2.809, 8.165, 12.312], [3.871, 9.848, 6.615], [1.62, 0.671, 16.588], [7.702, 5.45, 6.567], [3.414, 0.424, 9.362], [3.986, 6.78, 10.632], [1.35, 6.464, 10.651], [9.964, 10.026, 14.723], [8.692, 6.171, 15.613], [8.843, 2.908, 12.594], [6.388, 6.367, 6.367], [0.892, 2.338, 12.961], [8.786, 3.986, 8.96], [4.925, 8.612, 6.445], [10.221, 4.612, 9.374], [4.45, 1.598, 8.937], [5.206, 7.167, 7.128], [5.561, 3.556, 14.925], [5.641, 7.363, 8.693], [8.546, 9.056, 5.527], [2.683, 6.715, 11.574], [4.771, 2.083, 7.423], [7.656, 3.997, 5.832], [1.189, 4.976, 9.962], [1.164, 9.407, 5.689], [3.706, 4.853, 8.023], [9.131, 0.048, 5.93], [4.906, 4.9, 9.156], [3.899, 6.18, 7.088], [7.942, 3.503, 10.232], [9.299, 10.493, 7.56], [7.43, 3.061, 11.694], [3.897, 10.283, 13.313], [5.629, 6.512, 13.382], [9.624, 7.906, 7.647], [9.993, 1.708, 12.548], [1.478, 10.265, 11.845], [6.677, 2.568, 15.519], [3.848, 10.228, 10.762], [0.422, 7.996, 5.281], [1.878, 0.957, 9.563], [6.574, 6.337, 10.882], [5.317, 6.319, 9.871], [3.931, 3.467, 7.192], [6.352, 2.299, 7.291], [4.395, 0.877, 6.38], [0.125, 0.099, 5.224], [2.744, 9.601, 5.43], [6.991, 8.619, 14.521], [0.726, 0.251, 10.486], [9.46, 7.758, 6.011], [9.476, 0.51, 13.516], [7.792, 2.586, 6.638], [8.871, 6.288, 5.791], [6.692, 4.305, 12.455], [6.388, 1.876, 11.783], [8.296, 6.242, 13.016], [8.246, 1.367, 5.648], [2.995, 9.753, 12.072], [8.867, 2.793, 7.849], [2.031, 2.133, 15.988], [2.251, 5.004, 8.722], [7.91, 5.144, 8.172], [1.822, 3.772, 12.788], [3.472, 9.816, 8.203], [0.071, 9.505, 9.68], [1.642, 4.097, 16.192], [2.098, 4.173, 18.205], [1.513, 9.515, 23.7], [8.978, 10.065, 16.025], [3.509, 4.954, 16.317], [2.499, 9.787, 16.742], [7.153, 9.725, 17.98], [6.756, 6.016, 23.703], [5.398, 9.17, 19.59], [8.691, 0.968, 18.779], [1.828, 7.764, 21.884], [9.571, 9.52, 23.651], [9.568, 6.024, 23.658], [10.055, 8.436, 14.326], [2.382, 2.545, 20.167], [5.608, 0.767, 23.272], [4.358, 4.274, 21.69], [8.2, 6.02, 22.181], [6.878, 1.986, 17.046], [6.849, 7.788, 19.443], [4.358, 0.767, 21.686], [7.084, 4.269, 21.888], [9.625, 6.109, 17.455], [7.083, 0.768, 21.887], [2.586, 5.969, 20.035], [4.314, 6.027, 23.649], [8.335, 7.571, 18.067], [0.868, 6.039, 16.356], [5.612, 4.268, 23.275], [6.772, 0.545, 19.541], [7.082, 7.769, 21.89], [6.604, 4.441, 19.572], [1.831, 0.767, 21.883], [9.61, 0.768, 21.697], [9.57, 2.518, 23.652], [6.757, 9.519, 23.703], [1.829, 4.271, 21.878], [2.946, 9.516, 22.167], [4.315, 9.519, 23.64], [3.94, 9.713, 18.262], [9.239, 9.54, 18.148], [0.366, 0.766, 23.278], [9.609, 4.271, 21.698], [5.608, 7.768, 23.276], [2.863, 7.558, 17.985], [0.366, 4.267, 23.279], [0.942, 10.433, 15.167], [0.363, 7.765, 23.282], [2.688, 9.388, 19.928], [1.512, 6.013, 23.702], [0.187, 9.599, 19.669], [1.513, 2.52, 23.695], [7.163, 2.562, 20.025], [4.737, 3.87, 18.803], [8.83, 2.676, 17.632], [2.949, 6.018, 22.17], [8.198, 9.518, 22.18], [4.315, 2.519, 23.64], [1.031, 4.346, 19.9], [6.757, 2.518, 23.699], [10.373, 2.814, 19.283], [7.648, 6.038, 20.192], [8.2, 2.518, 22.178], [1.398, 7.854, 19.435], [2.947, 2.52, 22.165], [8.033, 9.404, 20.14], [0.238, 0.732, 17.54], [9.611, 7.765, 21.697], [0.231, 8.086, 17.661], [3.7, 5.66, 18.231], [0.836, 1.01, 19.571], [4.358, 7.767, 21.688], [4.81, 8.479, 14.384], [10.037, 1.218, 10.988], [5.557, 6.27, 18.729], [8.422, 7.538, 14.405], [3.359, 7.171, 14.904], [0.105, 5.993, 19.287], [8.226, 3.037, 15.364], [4.175, 5.183, 14.3], [3.311, 3.257, 13.259], [4.945, 0.996, 18.677], [6.308, 1.212, 14.657], [4.88, 1.807, 13.237], [6.803, 10.159, 16.016], [1.669, 7.96, 15.905], [8.066, 4.447, 18.148], [2.484, 1.064, 18.231], [1.016, 4.46, 14.112], [3.703, 2.375, 18.823], [9.335, 4.533, 14.419], [2.732, 5.531, 12.65]]}, "run_times": ["melt and quench of 2 cells with the learned potential PET-MAD, 64 runs (164 atoms): 2,304 to 6,166 s each on 4 vCPUs (AMD EPYC, Intel Xeon).", "r²SCAN relaxation, 128 runs (164 atoms): 111 to 1,505 s each on 16 vCPUs (AMD EPYC, Intel Xeon).", "HSE06 single point, 4 runs (164 atoms): 470 to 1,416 s each on 16 vCPUs (AMD EPYC, Intel Xeon)."]}